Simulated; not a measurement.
{"material": "amorphous SiO₂/largely crystalline HfO₂ with an oxide layer of 50% Mg and 50% Tm, at 3.6×10¹⁴ cations/cm²", "family": "thinner and thicker dipole layers between amorphous silica and largely crystalline hafnia", "design": {"dopant": "Mg", "codopant": "Tm", "share": 50, "cations": 4}, "added_cations_1e14_per_cm2": {"Mg": 1.81, "Tm": 1.81}, "method": "Learned potentials made this structure. NEP89 quenched the two films, and PET-MAD relaxed them, and then, with every mass set to 25 u, melted the middle of the stack at 5000 K, held it at 3200 K for 4.5 ps, cooled it to 1400 K in 9 ps and then to 100 K, and relaxed it. r²SCAN in our DFT code at 500 eV (PAW, Γ point, dipole correction) then relaxed it for up to 12 steps, towards 0.12 eV/Å. Atoms tagged 0 stayed where the potentials put them, and those tagged 2 moved as one body. The undoped stacks' and crystalline oxides' values were calculated beforehand in our DFT code, with the same PAW files. A threshold shift is the vacuum step of a blank, which is the same stack with a layer of HfO₂, less this stack's. The learned potential is poor for open 4f shells, so it melted Lu in place of Tm, and only the DFT relaxation tells the two apart. There Tm is trivalent, with its 4f electrons held in the core, so their levels are left out of the gap. The blank's layer has as many cations as this one. What HSE06 adds to the blank is taken from a blank with eight. No cell was tested for whether bonds still join the silica to the hafnia.", "check_against_measurements": "At this dose the method failed its check. With La, Al and Y, mean shifts from the blank were 0.165 V off, where predicting no shift gives 0.166, though the three came out in the measured order. From the stack with no layer, which wasn't the check's zero, they were 0.05 V off. The measured values were interpolated or scaled from other doses, and the other elements and quantities are unchecked at this one. Measured with Mg alone, in other stacks: −0.2 V (Ritzenthaler et al., ICICDT 2015) and −0.5 V (Sato et al., VLSI Symposium 2008), both at unknown doses. No measured shift was compared for Tm.", "limits": "There is no silicon channel, gate metal or fixed charge, and the layer was put at the interface by hand. The potentials have no explicit long-range electrostatics. PET-MAD's energies favour large dipoles more than r²SCAN's do, so it probably exaggerates differences between layers. The slab's free faces can set its gap. The melt's height is fixed by an assumed volume for each oxide, which the added thickness mostly repeats.", "note": "This is one small glass. Its step scatters from glass to glass by 0.6 to 1.2 V, depending on the layer, so only the mean of many is a prediction. A state's shares are as our DFT code divides it among the atoms, and another division would give other shares.", "caution": "Some of these results are doubtful; see the notes after them.", "zero_of_the_shifts": "The blank only adds HfO₂ to HfO₂, which should shift nothing, yet its vacuum step lies 0.21 ± 0.05 V from that of the stack with no layer, for an unknown cause. So the zero of these shifts is unsure by about that much, and those from the blank were mostly more negative than the measured ones.", "threshold_shift_of_all_cells_V": {"mean": -0.26, "standard_error": 0.084, "cells": 127, "mean_from_the_stack_with_no_layer": -0.047}, "r2SCAN": {"vacuum_step_hafnia_less_silica_eV": 0.662, "slab_gap_eV": 3.04, "highest_filled_state_shares": {"O": 0.95, "Si": 0.0, "Hf": 0.05, "Mg": 0.0, "Tm": 0.0}, "lowest_empty_state_shares": {"O": 0.59, "Si": 0.39, "Hf": 0.0, "Mg": 0.0, "Tm": 0.02}, "threshold_shift_V": -1.582, "largest_force_left_eV_per_angstrom": 1.822, "dopants": {"Mg": {"effective_coordination_number": 4.32, "oxygen_bond_angstrom": 2.03, "share_of_its_oxygens_on_Si": 0.44, "share_of_its_oxygens_on_Hf": 0.67}, "Tm": {"effective_coordination_number": 4.69, "oxygen_bond_angstrom": 2.22, "share_of_its_oxygens_on_Si": 0.8, "share_of_its_oxygens_on_Hf": 0.3}}, "Si_O_Si_bridges": 39, "oxygens_on_one_Si": 16, "O_O_bonds": 0}, "structure_from_the_learned_potentials": {"cell_angstrom": [10.5, 10.5, 28.0], "elements": "O Si O Si O O O O O O Si O Si O O O O Si O Si O O O Si O O Si O O O O Si Si Si O O Si O Si O O O O O O O Si Si Si O Si O Si Si O Si O O O O Si O Si Si O O O O O O Si O O Hf O O Hf Hf Hf Hf O Hf O O Hf O Hf Hf Hf Hf O Hf O O O Hf O O Hf Hf O O O O O O O O O O O Hf Hf O O O O O Hf O Hf Hf O Hf Hf O O O Hf O O O O O O O Hf O O O O O O O O Mg Tm O Mg O Tm O O", "tags": "011100111010010010100100011001100000111000110001110100000111101111111011211212222112122221111221122112222122121211212221211211122221121111121211111111111", "positions_angstrom": [[3.092, 1.121, 7.826], [8.217, 7.313, 14.804], [5.35, 5.701, 9.986], [5.941, 9.123, 11.087], [2.183, 6.984, 6.035], [3.866, 6.94, 8.075], [1.253, 2.264, 9.743], [9.81, 8.419, 9.768], [3.179, 1.74, 11.293], [9.058, 6.115, 8.744], [3.209, 0.094, 11.102], [5.565, 9.463, 7.668], [1.804, 0.98, 8.792], [0.051, 5.966, 10.818], [3.583, 2.873, 6.012], [0.832, 9.074, 6.673], [10.402, 8.725, 12.481], [8.568, 6.41, 7.234], [2.165, 10.31, 9.861], [7.041, 9.083, 8.229], [3.903, 4.361, 8.309], [1.563, 8.69, 14.727], [1.005, 6.893, 8.346], [4.42, 4.039, 6.795], [9.868, 6.897, 6.344], [5.582, 7.623, 11.599], [0.411, 1.441, 13.973], [9.535, 0.22, 5.665], [8.294, 2.97, 8.295], [9.375, 5.024, 13.076], [4.663, 9.993, 10.65], [8.001, 0.454, 6.198], [0.483, 0.132, 6.4], [3.167, 1.306, 6.221], [6.786, 10.088, 5.46], [8.024, 4.979, 6.611], [1.758, 5.644, 11.449], [7.7, 5.912, 11.169], [5.006, 4.19, 13.887], [7.524, 7.674, 7.476], [7.779, 2.079, 6.019], [0.487, 0.898, 7.847], [7.027, 8.99, 9.842], [4.583, 9.119, 14.095], [7.997, 10.326, 7.727], [5.934, 3.531, 7.001], [3.774, 6.914, 6.431], [8.895, 2.542, 9.716], [1.711, 2.481, 11.326], [2.833, 10.049, 12.543], [7.532, 3.424, 6.943], [3.766, 5.105, 14.43], [3.947, 5.738, 9.182], [5.308, 9.598, 6.071], [4.627, 8.132, 5.719], [0.841, 7.464, 6.823], [4.285, 0.281, 5.653], [8.928, 1.104, 10.271], [6.886, 9.915, 12.146], [4.466, 2.697, 13.627], [0.089, 8.942, 14.049], [4.343, 5.45, 5.967], [10.273, 6.958, 9.423], [6.071, 6.048, 11.412], [9.137, 3.762, 10.683], [0.729, 1.681, 12.351], [1.686, 4.044, 11.744], [2.658, 5.792, 10.122], [10.12, 0.021, 14.208], [1.712, 0.873, 5.588], [9.089, 5.167, 11.557], [2.779, 5.041, 18.937], [3.806, 3.217, 20.533], [6.443, 9.437, 14.152], [1.781, 1.394, 14.823], [9.006, 8.464, 22.488], [1.741, 8.578, 16.844], [10.303, 3.212, 22.116], [2.392, 8.465, 21.015], [5.055, 3.213, 22.118], [6.527, 10.213, 20.726], [6.646, 1.246, 16.814], [10.095, 4.162, 17.053], [9.056, 6.712, 20.53], [9.261, 10.3, 18.428], [9.006, 1.466, 22.488], [10.303, 6.712, 22.116], [10.304, 10.212, 22.117], [7.64, 1.463, 21.012], [9.747, 4.43, 15.115], [5.066, 8.503, 18.9], [3.678, 3.191, 18.451], [6.13, 4.266, 15.028], [9.055, 10.212, 20.53], [3.757, 8.466, 22.491], [6.69, 4.876, 16.87], [9.695, 7.953, 14.997], [3.757, 4.969, 22.492], [2.391, 4.966, 21.016], [4.083, 6.682, 18.451], [0.073, 9.08, 17.586], [0.947, 4.963, 22.538], [3.757, 1.466, 22.49], [9.007, 4.964, 22.489], [1.278, 6.715, 20.727], [4.763, 4.61, 17.477], [9.057, 3.213, 20.529], [6.2, 8.462, 22.536], [5.387, 10.028, 16.983], [6.528, 3.212, 20.727], [7.088, 8.169, 15.641], [5.054, 10.212, 22.117], [2.594, 4.974, 15.937], [8.012, 8.626, 18.949], [6.199, 1.462, 22.539], [7.681, 7.778, 13.364], [1.278, 3.213, 20.729], [1.278, 10.215, 20.728], [7.641, 4.963, 21.012], [8.217, 5.854, 15.542], [2.39, 1.464, 21.016], [6.626, 8.567, 17.607], [2.636, 8.461, 18.742], [7.64, 8.463, 21.013], [3.971, 10.277, 18.423], [2.886, 6.816, 16.763], [2.533, 3.166, 16.787], [3.806, 10.214, 20.532], [5.054, 6.712, 22.116], [6.527, 6.712, 20.725], [3.806, 6.716, 20.532], [5.064, 1.737, 18.028], [2.706, 10.306, 16.785], [0.949, 8.463, 22.54], [10.303, 1.484, 17.963], [2.625, 1.417, 18.896], [9.01, 3.144, 18.338], [7.684, 2.996, 16.714], [7.662, 4.69, 18.716], [0.949, 1.462, 22.54], [0.969, 5.272, 14.978], [6.199, 4.962, 22.538], [5.93, 6.695, 17.429], [6.146, 0.788, 14.865], [9.925, 2.574, 14.503], [2.938, 8.222, 13.35], [3.78, 0.829, 14.246], [2.157, 6.691, 12.51], [1.51, 1.493, 16.975], [7.962, 10.255, 16.89], [9.028, 9.622, 11.241], [7.811, 1.428, 18.864], [5.567, 5.03, 12.538]]}, "structure_after_r2SCAN": {"cell_angstrom": [10.5, 10.5, 28.0], "elements": "O Si O Si O O O O O O Si O Si O O O O Si O Si O O O Si O O Si O O O O Si Si Si O O Si O Si O O O O O O O Si Si Si O Si O Si Si O Si O O O O Si O Si Si O O O O O O Si O O Hf O O Hf Hf Hf Hf O Hf O O Hf O Hf Hf Hf Hf O Hf O O O Hf O O Hf Hf O O O O O O O O O O O Hf Hf O O O O O Hf O Hf Hf O Hf Hf O O O Hf O O O O O O O Hf O O O O O O O O Mg Tm O Mg O Tm O O", "tags": "011100111010010010100100011001100000111000110001110100000111101111111011211212222112122221111221122112222122121211212221211211122221121111121211111111111", "positions_angstrom": [[3.092, 1.121, 7.826], [8.613, 7.664, 14.516], [5.269, 5.736, 10.113], [5.974, 9.192, 11.053], [2.183, 6.984, 6.035], [3.866, 6.94, 8.075], [1.343, 2.341, 9.671], [9.842, 8.45, 9.714], [3.309, 1.857, 11.171], [9.058, 6.115, 8.744], [3.314, 0.198, 11.048], [5.565, 9.463, 7.668], [1.804, 0.98, 8.792], [0.059, 6.029, 10.838], [3.583, 2.873, 6.012], [0.832, 9.074, 6.673], [10.912, 8.91, 12.248], [8.568, 6.41, 7.234], [2.173, 10.363, 9.905], [7.041, 9.083, 8.229], [3.903, 4.361, 8.309], [1.932, 9.017, 14.56], [1.005, 6.893, 8.346], [4.42, 4.039, 6.795], [9.868, 6.897, 6.344], [5.617, 7.725, 11.7], [0.456, 1.588, 13.838], [9.535, 0.22, 5.665], [8.294, 2.97, 8.295], [9.323, 5.075, 12.98], [4.7, 10.015, 10.51], [8.001, 0.454, 6.198], [0.483, 0.132, 6.4], [3.167, 1.306, 6.221], [6.786, 10.088, 5.46], [8.024, 4.979, 6.611], [1.864, 5.731, 11.459], [7.673, 5.99, 11.157], [5.011, 4.414, 14.11], [7.524, 7.674, 7.476], [7.779, 2.079, 6.019], [0.487, 0.898, 7.847], [7.011, 8.909, 9.82], [4.929, 9.452, 14.061], [7.997, 10.326, 7.727], [5.934, 3.531, 7.001], [3.774, 6.914, 6.431], [8.844, 2.539, 9.736], [1.832, 2.591, 11.232], [3.081, 10.228, 12.542], [7.532, 3.424, 6.943], [3.987, 5.585, 14.673], [3.947, 5.738, 9.182], [5.308, 9.598, 6.071], [4.627, 8.132, 5.719], [0.841, 7.464, 6.823], [4.285, 0.281, 5.653], [8.972, 1.113, 10.308], [6.885, 10.134, 12.002], [4.325, 2.994, 13.777], [0.485, 9.122, 13.813], [4.343, 5.45, 5.967], [10.279, 6.974, 9.418], [6.06, 6.123, 11.497], [9.129, 3.813, 10.623], [0.856, 1.779, 12.239], [1.775, 4.128, 11.733], [2.591, 5.782, 10.019], [10.247, 0.104, 13.963], [1.712, 0.873, 5.588], [9.076, 5.226, 11.461], [3.049, 5.524, 18.587], [4.232, 3.757, 20.238], [6.756, 9.943, 14.036], [1.78, 1.591, 14.748], [9.433, 9.003, 22.192], [2.173, 9.098, 16.643], [10.73, 3.752, 21.82], [2.818, 9.005, 20.72], [5.482, 3.753, 21.822], [6.953, 10.753, 20.43], [7.043, 1.919, 16.381], [10.704, 4.723, 16.823], [9.482, 7.252, 20.235], [9.594, 10.917, 18.13], [9.433, 2.005, 22.192], [10.73, 7.252, 21.82], [10.731, 10.752, 21.821], [8.067, 2.003, 20.717], [9.826, 4.566, 14.908], [5.471, 8.987, 18.54], [4.131, 3.721, 18.162], [6.142, 4.136, 15.306], [9.482, 10.751, 20.235], [4.184, 9.006, 22.196], [7.071, 5.384, 16.75], [10.161, 8.033, 14.722], [4.183, 5.509, 22.196], [2.817, 5.506, 20.721], [4.499, 7.104, 18.151], [0.518, 9.887, 17.171], [1.374, 5.503, 22.243], [4.183, 2.006, 22.195], [9.433, 5.504, 22.193], [1.705, 7.255, 20.432], [5.389, 5.304, 17.883], [9.484, 3.753, 20.234], [6.626, 9.002, 22.24], [5.868, 10.581, 16.638], [6.955, 3.752, 20.432], [7.657, 8.674, 15.365], [5.481, 10.752, 21.822], [2.423, 5.412, 15.896], [8.429, 9.183, 18.611], [6.626, 2.002, 22.243], [8.164, 8.246, 13.064], [1.704, 3.753, 20.433], [1.704, 10.755, 20.432], [8.068, 5.503, 20.717], [8.369, 6.197, 15.201], [2.817, 2.004, 20.721], [7.035, 9.092, 17.277], [3.041, 9.06, 18.496], [8.067, 9.003, 20.717], [4.457, 10.813, 18.132], [3.09, 7.261, 16.611], [3.024, 3.588, 16.506], [4.232, 10.754, 20.237], [5.481, 7.252, 21.821], [6.954, 7.252, 20.43], [4.233, 7.256, 20.236], [5.498, 2.27, 17.669], [3.218, 10.812, 16.458], [1.375, 9.003, 22.244], [10.763, 2.071, 17.815], [3.087, 1.919, 18.613], [9.516, 3.698, 18.133], [8.342, 3.598, 16.411], [8.192, 5.277, 18.436], [1.375, 2.002, 22.244], [1.108, 5.211, 14.546], [6.626, 5.502, 22.242], [6.299, 7.241, 16.987], [6.55, 1.33, 14.518], [9.906, 2.681, 14.322], [3.329, 8.345, 13.275], [3.823, 1.013, 14.3], [2.469, 6.826, 12.384], [1.916, 1.961, 16.806], [8.355, 10.905, 16.568], [9.141, 9.541, 11.315], [8.253, 2.048, 18.577], [5.693, 5.194, 12.746]]}, "notes_on_the_results": {"known_limit": "Where our DFT code holds a lanthanide's 4f shell in the core, it uses pslibrary's PAW files with an added f projector. That projector was set by agreement with VASP, so a repeat in VASP isn't wholly independent. "}, "run_times": ["melt and quench of 2 cells with the learned potential PET-MAD, 64 runs (153 atoms): 1,889 to 3,567 s each on 4 vCPUs (AMD EPYC, Intel Xeon).", "r²SCAN relaxation in our DFT code, 128 runs (153 atoms): 100 to 646 s each on 16 vCPUs (AMD EPYC, Intel Xeon).", "HSE06 single point in our DFT code, 4 runs (153 atoms): 414 to 759 s each on 16 vCPUs (AMD EPYC)."]}